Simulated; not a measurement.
{"material": "amorphous SiO₂/largely crystalline HfO₂ with an oxide layer of 75% La and 25% Ac", "family": "dipole layers between amorphous silica and largely crystalline hafnia", "design": {"dopant": "Ac", "codopant": "La", "share": 75}, "added_cations_1e14_per_cm2": {"Ac": 1.81, "La": 5.44}, "method": "Learned potentials made this structure. NEP89 quenched the two films, and PET-MAD relaxed them, and then, with every mass set to 25 u, melted the middle of the stack at 5000 K, held it at 3200 K for 4.5 ps, cooled it to 1400 K in 9 ps and then to 100 K, and relaxed it. r²SCAN at 500 eV (PAW, Γ point, dipole correction) then relaxed it for up to 12 steps, towards 0.12 eV/Å. Atoms tagged 0 stayed where the potentials put them, and those tagged 2 moved as one body. The undoped stacks' and crystalline oxides' values were calculated beforehand in the DFT code, with the same PAW files. A threshold shift is the vacuum step of a blank, which is the same stack with a layer of HfO₂, less this stack's.", "check_against_measurements": "This method missed its check: for six elements, differences between mean shifts were 0.32 V off, where 0.25 was allowed and predicting no change gives 0.44. That supports a large change's direction, and not its size. The other quantities are unchecked. No measured shift was compared for Ac.", "limits": "There is no silicon channel, gate metal or fixed charge, and the layer was put at the interface by hand. The potentials have no explicit long-range electrostatics. PET-MAD's energies favour large dipoles more than r²SCAN's do, so it probably exaggerates differences between layers. The slab's free faces can set its gap. The melt's height is fixed by an assumed volume for each oxide, which the added thickness mostly repeats.", "note": "This is one small glass. Its step scatters from glass to glass by 0.6 to 1.2 V, depending on the layer, so only the mean of many is a prediction. A state's shares are as the DFT code divides it among the atoms, and another division would give other shares.", "zero_of_the_shifts": "The blank only adds HfO₂ to HfO₂, which should shift nothing, yet its vacuum step lies 0.26 ± 0.05 V from that of the stack with no layer, for an unknown cause. So the zero of these shifts is unsure by about that much, and those from the blank were mostly more negative than the measured ones.", "threshold_shift_of_all_cells_V": {"mean": -0.598, "standard_error": 0.068, "cells": 128, "mean_from_the_stack_with_no_layer": -0.333}, "r2SCAN": {"vacuum_step_hafnia_less_silica_eV": -1.53, "slab_gap_eV": 3.877, "highest_filled_state_shares": {"O": 0.94, "Si": 0.03, "Hf": 0.0, "Ac": 0.0, "La": 0.03}, "lowest_empty_state_shares": {"O": 0.54, "Si": 0.01, "Hf": 0.37, "Ac": 0.01, "La": 0.08}, "threshold_shift_V": -0.041, "largest_force_left_eV_per_angstrom": 0.113, "dopants": {"Ac": {"effective_coordination_number": 5.74, "oxygen_bond_angstrom": 2.537, "share_of_its_oxygens_on_Si": 0.55, "share_of_its_oxygens_on_Hf": 0.55}, "La": {"effective_coordination_number": 5.24, "oxygen_bond_angstrom": 2.416, "share_of_its_oxygens_on_Si": 0.41, "share_of_its_oxygens_on_Hf": 0.66}}, "Si_O_Si_bridges": 40, "oxygens_on_one_Si": 16, "O_O_bonds": 0}, "structure_from_the_learned_potentials": {"cell_angstrom": [10.5, 10.5, 30.0], "elements": "O Si Si O O Si Si O O Si O O O O O O Si Si O O O O O Si O O O O O Si O O Si Si Si O O O O O Si O Si O O Si O Si O O O O O O Si Si Si O Si O Si O O O O O Si Si Si O O O O O O O Hf O O Hf Hf O Hf O Hf O O Hf O O O Hf O O Hf O Hf O O Hf O O O O Hf O O O Hf Hf O O O Hf O Hf O Hf O O O Hf O Hf O Hf O O O Hf O O Hf O O Hf O Hf O O O Hf O O O O Ac O O Ac O O O La O O La La O La La O O La", "tags": "01110110100100100000110011110000010110001101001101000110001101001101100012212112121121211212222111121122221221122221211121122112121112212211212211111111111111111111", "positions_angstrom": [[3.617, 1.126, 7.629], [1.315, 1.969, 10.977], [6.708, 1.483, 11.101], [2.871, 0.947, 14.949], [2.63, 7.328, 5.802], [7.772, 6.98, 15.057], [5.99, 2.912, 13.334], [6.095, 4.151, 6.039], [1.906, 4.615, 13.167], [1.507, 3.139, 6.425], [9.418, 0.23, 6.256], [1.973, 8.116, 10.319], [2.141, 4.634, 6.186], [0.182, 6.115, 6.248], [6.137, 2.804, 10.361], [10.441, 2.784, 6.092], [6.279, 2.517, 6.229], [1.749, 6.162, 6.578], [7.219, 9.412, 7.107], [8.988, 1.961, 8.179], [9.053, 1.915, 15.397], [9.366, 7.291, 15.092], [2.459, 2.173, 5.528], [8.832, 9.543, 7.208], [7.699, 5.53, 15.835], [4.523, 8.546, 11.279], [0.832, 7.672, 18.303], [7.118, 8.896, 11.839], [9.32, 8.074, 6.812], [2.61, 7.685, 8.898], [4.846, 8.746, 6.569], [6.202, 2.205, 7.828], [6.778, 5.261, 7.029], [7.508, 1.835, 15.844], [9.443, 6.507, 7.184], [0.117, 1.133, 10.266], [5.534, 0.392, 11.249], [1.699, 2.822, 8.02], [9.465, 6.393, 8.815], [7.808, 2.2, 5.777], [1.177, 7.533, 11.642], [7.312, 6.725, 13.476], [3.26, 8.761, 6.345], [0.567, 6.06, 11.314], [5.09, 1.649, 5.513], [9.194, 1.832, 6.554], [2.677, 1.692, 10.114], [5.661, 9.483, 12.089], [9.324, 9.931, 8.707], [9.793, 4.472, 12.985], [3.969, 6.852, 9.211], [2.619, 8.9, 7.823], [6.53, 4.688, 8.529], [4.469, 2.511, 13.109], [6.008, 6.036, 12.755], [3.077, 2.262, 8.656], [6.088, 8.315, 7.475], [6.265, 6.781, 6.985], [0.625, 4.642, 12.123], [1.684, 1.545, 12.507], [3.602, 1.123, 5.998], [4.956, 9.628, 13.564], [8.343, 5.433, 6.685], [1.749, 6.509, 8.185], [8.018, 0.914, 10.381], [10.428, 8.525, 11.804], [5.746, 3.326, 8.906], [9.279, 0.926, 9.399], [5.11, 7.482, 10.208], [5.972, 8.356, 9.108], [3.092, 10.142, 5.495], [4.138, 3.494, 8.756], [1.232, 1.301, 18.572], [0.2, 8.012, 22.481], [0.249, 9.763, 24.436], [9.126, 4.304, 19.257], [1.615, 9.762, 22.961], [7.091, 7.731, 18.822], [6.552, 4.648, 18.851], [6.864, 2.755, 22.98], [0.427, 8.065, 20.301], [5.452, 1.01, 22.491], [7.708, 2.783, 19.067], [1.188, 2.741, 20.784], [9.455, 4.506, 24.072], [9.605, 9.53, 19.996], [8.308, 9.759, 24.502], [2.693, 2.769, 14.083], [1.654, 9.138, 15.382], [7.975, 4.505, 22.693], [3.631, 4.277, 15.094], [6.864, 6.256, 22.979], [3.05, 9.76, 24.496], [8.309, 6.259, 24.501], [1.614, 2.761, 22.959], [6.16, 9.766, 20.743], [5.462, 7.945, 20.138], [4.645, 6.456, 13.452], [1.466, 4.394, 18.761], [6.867, 9.757, 22.975], [3.805, 1.011, 19.035], [6.515, 1.156, 18.836], [5.494, 2.755, 24.452], [5.448, 4.504, 22.493], [1.614, 6.262, 22.961], [2.73, 8.012, 22.677], [9.554, 6.512, 20.41], [7.978, 8.007, 22.688], [9.454, 8.008, 24.071], [5.114, 4.516, 20.364], [9.131, 1.476, 19.349], [5.449, 8.001, 22.493], [8.308, 2.755, 24.505], [9.456, 1.008, 24.07], [5.494, 6.253, 24.452], [2.911, 6.093, 14.489], [0.198, 4.51, 22.48], [5.246, 1.112, 20.346], [1.526, 9.722, 20.826], [6.866, 0.414, 16.219], [0.251, 2.761, 24.437], [2.688, 2.682, 19.196], [6.591, 2.827, 20.811], [4.197, 4.509, 24.074], [5.493, 9.757, 24.442], [0.345, 7.986, 16.263], [1.52, 6.289, 20.795], [2.732, 1.009, 22.675], [4.059, 4.089, 18.468], [4.197, 8.008, 24.074], [7.457, 2.923, 17.088], [3.958, 6.815, 16.119], [0.263, 0.785, 20.264], [2.728, 4.514, 22.677], [0.25, 6.259, 24.438], [7.941, 6.054, 19.41], [0.203, 1.015, 22.479], [4.198, 1.008, 24.072], [6.261, 4.454, 12.942], [4.217, 6.28, 20.195], [7.981, 1.007, 22.685], [0.32, 4.689, 20.328], [3.051, 2.76, 24.488], [3.051, 6.262, 24.493], [1.288, 6.166, 15.794], [6.412, 2.716, 14.911], [4.939, 9.259, 16.142], [7.089, 1.987, 12.586], [0.88, 3.52, 10.982], [5.578, 4.622, 16.481], [1.133, 2.971, 15.386], [3.977, 2.879, 20.77], [4.438, 8.417, 18.541], [9.884, 4.401, 15.198], [6.02, 6.414, 11.098], [9.815, 9.602, 16.897], [2.832, 6.356, 18.23], [8.011, 9.889, 18.28], [6.674, 6.191, 20.891], [8.68, 7.616, 10.676], [2.609, 9.906, 13.242], [2.105, 7.485, 12.979], [6.84, 8.029, 15.829], [0.725, 0.898, 16.275]]}, "structure_after_r2SCAN": {"cell_angstrom": [10.5, 10.5, 30.0], "elements": "O Si Si O O Si Si O O Si O O O O O O Si Si O O O O O Si O O O O O Si O O Si Si Si O O O O O Si O Si O O Si O Si O O O O O O Si Si Si O Si O Si O O O O O Si Si Si O O O O O O O Hf O O Hf Hf O Hf O Hf O O Hf O O O Hf O O Hf O Hf O O Hf O O O O Hf O O O Hf Hf O O O Hf O Hf O Hf O O O Hf O Hf O Hf O O O Hf O O Hf O O Hf O Hf O O O Hf O O O O Ac O O Ac O O O La O O La La O La La O O La", "tags": "01110110100100100000110011110000010110001101001101000110001101001101100012212112121121211212222111121122221221122221211121122112121112212211212211111111111111111111", "positions_angstrom": [[3.617, 1.126, 7.629], [1.283, 2.048, 10.907], [6.688, 1.448, 11.043], [2.88, 1.056, 14.813], [2.63, 7.328, 5.802], [7.794, 7.138, 14.866], [5.926, 2.917, 13.196], [6.095, 4.151, 6.039], [1.847, 4.694, 13.041], [1.507, 3.139, 6.425], [9.418, 0.23, 6.256], [1.991, 8.217, 10.282], [2.141, 4.634, 6.186], [0.182, 6.115, 6.248], [6.15, 2.805, 10.353], [10.441, 2.784, 6.092], [6.279, 2.517, 6.229], [1.749, 6.162, 6.578], [7.219, 9.412, 7.107], [8.988, 1.961, 8.179], [9.034, 2.063, 15.08], [9.365, 7.514, 14.767], [2.459, 2.173, 5.528], [8.832, 9.543, 7.208], [7.831, 5.77, 15.804], [4.526, 8.511, 11.26], [0.816, 7.878, 18.036], [7.109, 8.913, 11.829], [9.32, 8.074, 6.812], [2.61, 7.685, 8.898], [4.846, 8.746, 6.569], [6.202, 2.205, 7.828], [6.778, 5.261, 7.029], [7.52, 1.978, 15.614], [9.443, 6.507, 7.184], [0.115, 1.156, 10.236], [5.511, 0.354, 11.088], [1.699, 2.822, 8.02], [9.465, 6.393, 8.815], [7.808, 2.2, 5.777], [1.175, 7.62, 11.57], [7.354, 6.683, 13.319], [3.26, 8.761, 6.345], [0.613, 6.152, 11.182], [5.09, 1.649, 5.513], [9.194, 1.832, 6.554], [2.671, 1.693, 10.113], [5.648, 9.496, 12.01], [9.324, 9.931, 8.707], [9.738, 4.582, 12.761], [3.969, 6.852, 9.211], [2.619, 8.9, 7.823], [6.53, 4.688, 8.529], [4.399, 2.584, 12.925], [6.036, 6.0, 12.631], [3.077, 2.262, 8.656], [6.088, 8.315, 7.475], [6.265, 6.781, 6.985], [0.606, 4.721, 11.957], [1.586, 1.682, 12.462], [3.602, 1.123, 5.998], [4.91, 9.738, 13.448], [8.343, 5.433, 6.685], [1.749, 6.509, 8.185], [8.026, 0.913, 10.372], [10.415, 8.582, 11.756], [5.746, 3.326, 8.906], [9.275, 0.92, 9.387], [5.118, 7.472, 10.179], [5.972, 8.356, 9.108], [3.092, 10.142, 5.495], [4.138, 3.494, 8.756], [1.153, 1.486, 18.297], [0.119, 8.212, 22.187], [0.167, 9.963, 24.141], [9.042, 4.477, 19.061], [1.533, 9.961, 22.666], [6.968, 7.921, 18.525], [6.496, 4.81, 18.567], [6.782, 2.954, 22.685], [0.388, 8.265, 19.998], [5.371, 1.209, 22.196], [7.657, 2.965, 18.805], [1.129, 2.94, 20.5], [9.374, 4.705, 23.777], [9.564, 9.725, 19.75], [8.226, 9.959, 24.207], [2.671, 2.882, 13.982], [1.584, 9.294, 15.127], [7.893, 4.704, 22.398], [3.589, 4.382, 14.963], [6.782, 6.455, 22.685], [2.969, 9.959, 24.201], [8.228, 6.458, 24.207], [1.533, 2.96, 22.664], [6.106, 9.964, 20.451], [5.389, 8.121, 19.878], [4.678, 6.401, 13.333], [1.375, 4.582, 18.476], [6.785, 9.956, 22.68], [3.749, 1.218, 18.698], [6.431, 1.373, 18.546], [5.412, 2.954, 24.157], [5.366, 4.704, 22.198], [1.532, 6.461, 22.666], [2.648, 8.211, 22.382], [9.5, 6.735, 20.033], [7.897, 8.206, 22.393], [9.372, 8.207, 23.776], [5.048, 4.678, 20.071], [9.051, 1.646, 19.123], [5.368, 8.2, 22.198], [8.227, 2.954, 24.21], [9.374, 1.208, 23.776], [5.413, 6.453, 24.157], [2.886, 6.195, 14.34], [0.117, 4.71, 22.185], [5.164, 1.297, 20.037], [1.484, 9.928, 20.547], [6.932, 0.55, 16.026], [0.169, 2.96, 24.142], [2.621, 2.877, 18.892], [6.506, 3.014, 20.538], [4.115, 4.708, 23.779], [5.412, 9.957, 24.148], [0.303, 8.137, 16.004], [1.458, 6.489, 20.514], [2.65, 1.209, 22.38], [4.0, 4.288, 18.204], [4.115, 8.207, 23.779], [7.562, 3.1, 16.829], [3.917, 6.979, 15.92], [0.211, 0.983, 19.986], [2.646, 4.713, 22.383], [0.168, 6.458, 24.143], [7.869, 6.247, 19.081], [0.121, 1.214, 22.185], [4.117, 1.207, 23.777], [6.315, 4.426, 12.78], [4.176, 6.443, 19.955], [7.899, 1.207, 22.39], [0.252, 4.893, 20.04], [2.97, 2.96, 24.193], [2.97, 6.462, 24.198], [1.243, 6.297, 15.619], [6.311, 2.801, 14.786], [4.881, 9.458, 15.977], [7.004, 1.892, 12.559], [0.885, 3.604, 10.818], [5.594, 4.839, 16.214], [1.128, 3.106, 15.297], [3.884, 3.051, 20.481], [4.288, 8.616, 18.365], [9.872, 4.513, 15.002], [6.047, 6.39, 10.999], [9.747, 9.717, 16.678], [2.771, 6.53, 17.989], [7.947, 10.069, 18.076], [6.649, 6.371, 20.597], [8.66, 7.522, 10.742], [2.593, 10.048, 13.058], [2.128, 7.575, 12.883], [6.777, 8.161, 15.536], [0.636, 1.001, 16.019]]}, "run_times": ["melt and quench of 2 cells with the learned potential PET-MAD, 64 runs (164 atoms): 1,995 to 6,386 s each on 4 vCPUs (AMD EPYC, Intel Xeon).", "r²SCAN relaxation, 128 runs (164 atoms): 280 to 3,078 s each on 16 vCPUs (AMD EPYC, Intel Xeon).", "HSE06 single point, 4 runs (164 atoms): 790 to 1,304 s each on 16 vCPUs (AMD EPYC, Intel Xeon)."]}